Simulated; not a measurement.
{"formula": "Ba2Cd2P3", "space_group": "C2/m", "property": "relaxed structure and formation energy", "method": {"name": "r²SCAN+rVV10", "program": "dft"}, "notes": ["A learned potential took the relaxation's first steps, and DFT finished it. No distortion of lower symmetry was looked for, except any that an order of spins or orbitals brings, so the crystal may be unstable against one.", "The hull is built from a list of measured and predicted phases of these elements, in the same method. Most of those were relaxed by a learned potential and then loosely by DFT, which in a few left the potential's cell as it was.", "A label such as Ba1 counts that element's sites, in the structure's order.", "The formation energy is relative to bcc Ba, hcp Cd and black P (measured enthalpies usually start from red P or else from white P, which lies higher).", "Our list of phases has no other structure of this formula, so none was compared."], "caution": "Some of these results are doubtful; see the notes after them.", "values": {"formation_energy_eV_per_atom": -0.913, "energy_above_hull_meV_per_atom": 0, "cohesive_energy_eV_per_atom": 3.45, "band_gap_eV": 0.48, "gap_is_direct": true, "least_direct_gap_eV": 0.48, "density_g_per_cm3": 5.27, "volume_Å3_per_atom": 26.65, "magnetic_order": "none", "dimensions_of_bonding": 3, "is_polar": false, "nearest_neighbours_Å": {"P–P": 2.25, "Cd–P": 2.63, "Ba–P": 3.18}, "neighbours": {"Ba1": "7 P at 3.29 to 3.40 Å", "Ba2": "6 P at 3.18 to 3.31 Å [BaP₆ octahedron, angles 84 to 95°]", "Cd1": "4 P (1 at 2.63, 2 at 2.65 and 1 at 2.88 Å) and 1 Cd at 3.12 Å [CdP₄ tetrahedron, angles 100 to 115°]", "Cd2": "4 P (1 at 2.64, 2 at 2.65 and 1 at 2.84 Å) [CdP₄ tetrahedron, angles 107 to 114°]", "P1": "4 Cd (1 at 2.63, 2 at 2.65 and 1 at 2.88 Å) and 3 Ba (1 at 3.18 and 2 at 3.24 Å)", "P2": "3 Cd (1 at 2.64 and 2 at 2.65 Å) and 4 Ba (1 at 3.25, 2 at 3.29 and 1 at 3.32 Å)", "P3": "1 P at 2.25 Å, 1 Cd at 2.84 Å (P–P–Cd 121°) and 6 Ba (4 at 3.31 and 2 at 3.40 Å)"}, "shortest_distances_of_other_pairs_Å": {"Ba–Cd": 3.54, "Ba–Ba": 3.8}, "lowest_mixture_of_other_formulas": [{"formula": "Ba3Cd2P4", "space_group": "C2/m", "share_of_atoms": 0.643, "formation_energy_eV_per_atom": -0.999, "structure_is_by_analogy": true}, {"formula": "BaCd2P2", "space_group": "P-3m1", "share_of_atoms": 0.357, "formation_energy_eV_per_atom": -0.755, "structure_is_from": "the Materials Project"}], "energy_above_that_mixture_meV_per_atom": 0}, "structure": {"cell": {"a": 16.911, "b": 4.439, "c": 12.427, "beta": 126.87}, "sites": [["Ba", "4i", 0.1103, 0, 0.4549], ["Ba", "4i", 0.2284, 0, 0.829], ["Cd", "4i", 0.0911, 0, 0.1511], ["Cd", "4i", 0.4585, 0, 0.1835], ["P", "4i", 0.1149, 0, 0.9602], ["P", "4i", 0.3507, 0, 0.7043], ["P", "4i", 0.4345, 0, 0.3906]], "relaxed_in": "r²SCAN+rVV10", "before_relaxation": {"source": "a calculated one, made by putting other elements into a structure from the Materials Project or the Crystallography Open Database and relaxing it with the learned potential PET-OMat", "space_group": "C2/m", "cell": {"a": 17.022, "b": 4.497, "c": 12.588, "beta": 126.69}, "sites": [["Ba", "4i", 0.1096, 0, 0.4535], ["Ba", "4i", 0.229, 0, 0.8301], ["Cd", "4i", 0.0905, 0, 0.1506], ["Cd", "4i", 0.459, 0, 0.1844], ["P", "4i", 0.1147, 0, 0.9597], ["P", "4i", 0.3498, 0, 0.7044], ["P", "4i", 0.4345, 0, 0.3919]]}}, "notes_on_the_results": {"notes": ["With a gap as narrow as this crystal's, r²SCAN+rVV10 can put the wrong valley lowest, as it does in Ge.", "Through its 7 P, Ba1 shares faces with 4 Ba, edges with 5 Ba and 3 Cd, and corners with 6 Ba and 7 Cd. Through its 6 P, Ba2 shares a face with 1 Ba, edges with 5 Ba and 5 Cd, and corners with 6 Ba (Ba–P–Ba 124 to 144°) and 7 Cd. Through its 4 P, Cd1 shares edges with 3 Ba and 3 Cd, and corners with 8 Ba and 4 Cd (Cd–P–Cd 110 to 114°). Through its 4 P, Cd2 shares edges with 5 Ba and 2 Cd, and corners with 6 Ba and 4 Cd (Cd–P–Cd 110 to 114°).", "The relaxed crystal is itself among the listed phases, one built by analogy with a form of Ba₂Cd₂As₃.", "No moments survive from a start with parallel spins.", "The band gap is direct, at the zone-boundary point k = (1, 0, 0). Here k is in the reciprocal axes of the conventional cell.", "In r²SCAN+rVV10, a gap as narrow as this crystal's is often half the real one, or less."], "on_the_method": {"known_error": "On compounds with a large volume per atom in our tests, it missed measured formation enthalpies by 0.06 eV per atom and volumes by 1.7% on average. Its competing phases and elements may have used any of our builds. Put on one zero, their energies agreed within 0.13 meV per atom in nine of ten, but about one magnetic run in fifty ended in another state."}}, "run_times": {"relaxation_and_ground_state": ["The learned potential PET-MAD, first guess at the structure, which DFT may not use (14 atoms): 9 s on 4 vCPUs (AMD EPYC).", "r²SCAN+rVV10 single point (14 atoms, 30 k-points, spin-polarised): 34 s on 4 vCPUs (Intel Xeon).", "r²SCAN+rVV10 single point, 2 runs (14 atoms): 5 s (108 k-points) and 17 s (160 k-points) on 16 vCPUs.", "r²SCAN+rVV10 relaxation (14 atoms, 60 k-points, 6 steps): 18 s on 16 vCPUs (Intel Xeon).", "r²SCAN+rVV10 single point with band energies, 3 runs (14 atoms, 81 k-points): from 6 s (bands at 23 k-points) to 10 s (bands at 10 k-points) on 16 vCPUs, summing to 26 s.", "Together these used 20 vCPU-minutes."]}}